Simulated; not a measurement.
{"formula": "P4ON6", "space_group": "Pnnm", "property": "point defect", "of": {"defect": "C on O's site"}, "method": {"name": "DD-RSH-CAM supercell at one k-point, with the atoms held where r²SCAN left them after a search in PBEsol, and corrected for its size", "program": "VASP 6.6.1, with our DFT code for the band gap and the permittivities, and pydefect 0.10.1 for the correction", "known_error": "Four deep acceptors' levels were 0.4 to 1.2 eV deeper than measured."}, "notes": ["Charges from +2 to −2 were calculated, in a supercell of 88 atoms whose images lie 11.5 Å apart. There, at one mean-value k-point, away from Γ, VASP relaxed 16 defect structures with PBEsol, and then, with r²SCAN, the best at each charge that the defect held. A relaxation stops, often at its first step in the second functional, once it is predicted to gain under 4 meV more in the first or 8 meV in the second, and that gain is counted. One that runs out of steps may have up to 50 meV left. The size correction (after Kumagai and Oba) uses a static permittivity of 6.0 to 7.6 by axis.", "Each charge's spin was chosen at a k-point that splits degenerate levels, and in PBEsol unless another came close there, so a higher one may be the true one. Only the nearest neighbours are listed, so longer bonds may be left out.", "In our tests on nine oxides of Zn, Cd or main-group metals, DD-RSH-CAM's gap was always wider than the measured one, by 0.7 eV on average. So this gap may be too wide, and levels may lie nearer one edge or both than is given.", "The remaining notes are on the crystal's structure and ground state.", "The gap in r²SCAN is typically 20 to 30% too narrow, by our tests."], "caution": "Some of these results are doubtful; see the notes after them.", "structure": {"cell": {"a": 6.115, "b": 6.859, "c": 6.839}, "sites": [["P", "4e", 0, 0, 0.1859], ["P", "4g", 0.2057, 0.36, 0], ["O", "2c", 0, 0.5, 0], ["N", "4g", 0.1021, 0.137, 0], ["N", "8h", 0.1754, 0.8795, 0.2986]], "relaxed_in": "r²SCAN", "starting_structure": "a calculated one from the Materials Project"}, "values": {"host_band_gap_eV": 7.74, "stable_charges": [1, 0, -1, -2], "transition_levels": [{"charges": "+1/0", "above_valence_band_eV": 1.14, "below_conduction_band_eV": 6.59}, {"charges": "0/-1", "above_valence_band_eV": 3.99, "below_conduction_band_eV": 3.74}, {"charges": "-1/-2", "above_valence_band_eV": 5.43, "below_conduction_band_eV": 2.31}]}, "ground_state": {"method": "r²SCAN", "program": "our DFT code", "energy_above_hull_meV_per_atom": 0, "magnetic_order": "none"}, "notes_on_the_results": {"notes": ["VASP then ran DD-RSH-CAM on five of the defect's structures and on the perfect cell, with the atoms held. Those are the states that were stable in r²SCAN or might become so, and the hybrid hasn't tested any other charge. The valence-band top is the perfect cell's highest level, moved by r²SCAN's step from its k-point to the true top, and the gap of 7.7 eV is DD-RSH-CAM's by our DFT code. DD-RSH-CAM's share of exact exchange falls from 100% at short range to 30% at long range, which is the inverse of the crystal's electronic permittivity, and is half way between at 0.4 Å.", "As the Fermi level rises through the gap, the defect's charge goes from +1 to 0, then −1, then −2. (+1/0) lies 1.14 eV above the valence-band top and 6.59 eV below the conduction-band bottom. (0/−1) lies 3.99 eV above the valence-band top and 3.74 eV below the conduction-band bottom. (−1/−2) lies 5.43 eV above the valence-band top and 2.31 eV below the conduction-band bottom.", "Counting from the valence-band top, the study from r²SCAN's energies, in HSE06's gap of 6.0 eV, has (+1/0) at 0.73 eV; (0/−1) at 2.79 eV; (−1/−2) at 4.02 eV. That puts (+1/0) 5.29 eV, (0/−1) 3.22 eV and (−1/−2) 2.00 eV below HSE06's conduction-band bottom.", "At a charge of −2, it has 2 P at 1.60 Å, where O had 2 P at 1.58 Å, and lies 0.6 Å off the site. At a charge of −1, with one unpaired electron and 71% of the atoms' spin on one C, it has 2 P at 1.62 Å, where O had 2 P at 1.58 Å. At a charge of 0, with two unpaired electrons and 73% of the atoms' spin on one C, it has 2 P at 1.70 Å, where O had 2 P at 1.58 Å. At a charge of +1, with one unpaired electron and 75% of the atoms' spin on one C, it has 2 P at 1.71 Å, where O had 2 P at 1.58 Å.", "At a charge of +2, DD-RSH-CAM leaves a force of 3.0 eV/Å, net of any in the perfect cell, on an atom of a localised state that misses being stable by 0.46 eV, so that state might gain up to some tenths of an eV by relaxing."]}, "run_times": {"this_property": ["Our DFT code, r²SCAN DFPT permittivity and Born charges with their ground state (22 atoms, 36 k-points, further k-points of its own for the field's response): 12 s on 16 vCPUs (AMD EPYC).", "Our DFT code, RPA@r²SCAN dielectric matrix at one q-point with its ground state (22 atoms, 2 k-points, 1,197 empty bands, 150 eV screening cutoff): 27 s on 16 vCPUs (AMD EPYC).", "Our DFT code, DD-RSH-CAM single point (22 atoms, 3×3×3 k-mesh): 41 s on 16 vCPUs (AMD EPYC).", "Our DFT code, DD-RSH-CAM's screened stand-in single point with band energies (22 atoms, 3×3×3 k-mesh, bands at 7 k-points): 1.7 min on 16 vCPUs (AMD EPYC).", "Our DFT code, r²SCAN single point (22 atoms, 36 k-points): 8 s on 4 vCPUs (AMD EPYC).", "Our DFT code, HSE06 single point with band energies (22 atoms, 3×3×3 k-mesh, bands at 7 k-points): 84 s on 16 vCPUs (AMD EPYC).", "Our DFT code, r²SCAN single point with band energies (22 atoms, 90 k-points, bands at 4 k-points): 13 s on 4 vCPUs (AMD EPYC).", "Our DFT code, r²SCAN DFPT Γ-point phonons, permittivity and Born charges with their ground state (22 atoms, 36 k-points, further k-points of its own for the field's response): 30 s on 16 vCPUs (AMD EPYC).", "pydefect, finite-size charge corrections, 19 runs: 2 to 3 s each on 4 vCPUs (AMD EPYC), summing to 39 s.", "Its runs, timed or not, include those on the perfect crystal, and the semilocal search for the defect's structures."]}}